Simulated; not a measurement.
{"material": "amorphous SiO₂/largely crystalline HfO₂ with an oxide layer of 75% Y and 25% Sr", "family": "dipole layers between amorphous silica and largely crystalline hafnia", "design": {"dopant": "Sr", "codopant": "Y", "share": 75}, "added_cations_1e14_per_cm2": {"Sr": 1.81, "Y": 5.44}, "method": "Learned potentials made this structure. NEP89 quenched the two films, and PET-MAD relaxed them, and then, with every mass set to 25 u, melted the middle of the stack at 5000 K, held it at 3200 K for 4.5 ps, cooled it to 1400 K in 9 ps and then to 100 K, and relaxed it. r²SCAN at 500 eV (PAW, Γ point, dipole correction) then relaxed it for up to 12 steps, towards 0.12 eV/Å. Atoms tagged 0 stayed where the potentials put them, and those tagged 2 moved as one body. The undoped stacks' and crystalline oxides' values were calculated beforehand in the DFT code, with the same PAW files. A threshold shift is the vacuum step of a blank, which is the same stack with a layer of HfO₂, less this stack's.", "check_against_measurements": "This method missed its check: for six elements, differences between mean shifts were 0.32 V off, where 0.25 was allowed and predicting no change gives 0.44. That supports a large change's direction, and not its size. The other quantities are unchecked. Measured with Sr alone, in other stacks: the most negative of five caps of unknown dose (Kirsch et al., Applied Physics Letters, 2008), whose shifts were 0.25 to 0.6 V in size (Sivasubramani et al., VLSI Symposium 2007). Measured with Y alone, in other stacks: −0.14 V for 0.1 nm of its oxide, and −0.22 V for 0.7 nm (Zheng et al., IEEE Transactions on Electron Devices, 2022).", "limits": "There is no silicon channel, gate metal or fixed charge, and the layer was put at the interface by hand. The potentials have no explicit long-range electrostatics. PET-MAD's energies favour large dipoles more than r²SCAN's do, so it probably exaggerates differences between layers. The slab's free faces can set its gap. The melt's height is fixed by an assumed volume for each oxide, which the added thickness mostly repeats.", "note": "This is one small glass. Its step scatters from glass to glass by 0.6 to 1.2 V, depending on the layer, so only the mean of many is a prediction. A state's shares are as the DFT code divides it among the atoms, and another division would give other shares.", "zero_of_the_shifts": "The blank only adds HfO₂ to HfO₂, which should shift nothing, yet its vacuum step lies 0.26 ± 0.05 V from that of the stack with no layer, for an unknown cause. So the zero of these shifts is unsure by about that much, and those from the blank were mostly more negative than the measured ones.", "threshold_shift_of_all_cells_V": {"mean": -0.587, "standard_error": 0.08, "cells": 128, "mean_from_the_stack_with_no_layer": -0.322}, "r2SCAN": {"vacuum_step_hafnia_less_silica_eV": -2.546, "slab_gap_eV": 3.575, "highest_filled_state_shares": {"O": 0.96, "Si": 0.03, "Hf": 0.0, "Sr": 0.0, "Y": 0.01}, "lowest_empty_state_shares": {"O": 0.39, "Si": 0.0, "Hf": 0.61, "Sr": 0.0, "Y": 0.0}, "threshold_shift_V": 0.64, "largest_force_left_eV_per_angstrom": 0.099, "dopants": {"Sr": {"effective_coordination_number": 5.28, "oxygen_bond_angstrom": 2.572, "share_of_its_oxygens_on_Si": 0.58, "share_of_its_oxygens_on_Hf": 0.58}, "Y": {"effective_coordination_number": 5.18, "oxygen_bond_angstrom": 2.257, "share_of_its_oxygens_on_Si": 0.37, "share_of_its_oxygens_on_Hf": 0.7}}, "Si_O_Si_bridges": 43, "oxygens_on_one_Si": 11, "O_O_bonds": 0}, "structure_from_the_learned_potentials": {"cell_angstrom": [10.5, 10.5, 29.0], "elements": "O O O O O Si O Si O O O O Si O Si O Si O Si O O O O Si O Si Si Si O Si O O O Si O Si Si O Si Si O O Si O O Si O Si O O O O O O O Si Si O O O O Si O O O O O O Si O O Si O Hf O O O O Hf Hf O O Hf O O Hf O O Hf O Hf O O O O O Hf O Hf O O O O O O O Hf O O O Hf Hf Hf O O Hf O Hf Hf O O O Hf Hf Hf O O O O O O Hf Hf Hf O O Hf O O O O O O Hf Sr O O O Y Y O O O O Y O O Y O Y Y Sr O", "tags": "0001011101010110011000000001011011100000001011011100110001011111101111011222212112112211212122221211222212212112211212122211112221121112111112121111111111111111111", "positions_angstrom": [[1.98, 3.914, 7.916], [7.871, 2.614, 8.034], [5.545, 5.747, 6.538], [4.654, 7.578, 10.032], [4.013, 0.08, 5.958], [1.735, 0.779, 12.272], [3.173, 4.588, 10.317], [8.562, 3.573, 12.118], [9.98, 6.447, 5.156], [8.261, 9.962, 12.085], [4.756, 4.007, 8.306], [6.091, 0.928, 11.73], [0.583, 4.335, 8.646], [6.592, 9.294, 10.251], [3.35, 7.982, 10.941], [0.914, 9.46, 8.895], [7.845, 2.907, 6.419], [7.183, 3.944, 12.915], [2.099, 10.457, 9.501], [8.814, 4.104, 5.898], [8.344, 1.584, 5.583], [6.611, 7.559, 8.215], [1.002, 4.284, 5.502], [5.262, 9.753, 6.574], [1.362, 9.98, 6.382], [8.335, 0.04, 6.106], [10.143, 5.045, 5.997], [9.231, 0.691, 11.61], [5.351, 8.254, 5.95], [3.53, 3.241, 16.19], [1.314, 2.075, 13.195], [2.798, 0.661, 8.209], [9.63, 4.6, 12.686], [6.652, 9.888, 11.763], [0.149, 0.023, 11.989], [9.176, 7.733, 5.795], [5.084, 4.227, 6.736], [10.095, 8.07, 7.091], [2.203, 3.553, 6.328], [0.196, 9.522, 7.447], [6.27, 3.27, 6.168], [4.989, 9.603, 8.161], [4.69, 1.736, 11.725], [9.394, 0.018, 7.361], [8.934, 1.068, 10.051], [4.529, 3.887, 9.877], [2.123, 1.965, 6.023], [1.973, 5.408, 10.985], [5.911, 9.096, 12.898], [4.76, 3.026, 12.707], [6.756, 10.362, 6.445], [8.835, 9.25, 5.177], [2.125, 6.98, 10.608], [3.453, 7.966, 12.554], [10.26, 2.956, 8.818], [2.582, 0.539, 6.61], [6.294, 7.138, 6.668], [3.022, 9.449, 10.356], [7.734, 7.048, 5.987], [1.984, 5.186, 12.583], [8.32, 3.581, 10.497], [5.678, 4.351, 12.437], [3.638, 2.605, 17.767], [8.955, 2.028, 12.469], [1.762, 1.095, 10.602], [10.331, 5.324, 7.599], [4.464, 2.3, 10.226], [0.676, 4.958, 10.124], [8.809, 2.534, 9.351], [3.531, 0.793, 12.344], [3.7, 4.014, 5.92], [5.688, 8.51, 9.184], [9.967, 2.465, 15.134], [1.818, 7.387, 22.316], [5.315, 0.704, 23.844], [0.067, 1.018, 22.017], [5.314, 3.512, 23.782], [4.73, 4.837, 19.368], [8.818, 2.137, 22.311], [5.249, 0.968, 17.12], [10.242, 1.171, 17.479], [1.815, 0.705, 23.839], [3.537, 3.251, 19.668], [4.385, 10.027, 18.234], [5.319, 8.765, 23.79], [5.318, 7.388, 22.32], [8.829, 7.488, 20.255], [10.032, 10.231, 15.141], [3.568, 10.053, 23.415], [1.78, 7.432, 20.258], [0.069, 10.055, 23.413], [7.611, 3.367, 17.456], [3.567, 1.019, 22.024], [8.818, 5.952, 23.841], [5.312, 5.951, 23.844], [7.071, 8.796, 21.839], [1.03, 1.026, 15.044], [0.067, 6.271, 22.022], [10.475, 6.761, 16.481], [6.904, 1.033, 18.228], [1.816, 5.951, 23.837], [3.567, 6.272, 22.021], [1.814, 3.512, 23.776], [7.066, 6.272, 22.028], [0.492, 8.593, 17.541], [3.56, 3.541, 21.826], [0.064, 4.801, 23.406], [2.481, 0.111, 16.247], [0.067, 8.792, 21.836], [10.461, 3.357, 18.74], [0.126, 1.25, 19.432], [3.563, 4.801, 23.408], [5.316, 2.137, 22.315], [8.232, 4.885, 19.709], [4.871, 2.405, 15.681], [7.068, 10.054, 23.42], [1.418, 10.115, 19.388], [1.816, 2.136, 22.308], [7.13, 6.66, 19.275], [1.82, 8.763, 23.785], [8.816, 3.513, 23.78], [0.062, 3.542, 21.823], [9.516, 3.096, 16.915], [3.542, 6.456, 19.63], [0.078, 8.35, 19.599], [5.774, 10.097, 15.863], [7.065, 3.546, 21.829], [7.067, 1.022, 22.03], [8.819, 8.764, 23.793], [8.677, 1.974, 20.177], [3.824, 4.803, 15.936], [7.065, 4.802, 23.413], [7.201, 3.13, 19.445], [2.472, 9.468, 17.823], [10.444, 6.372, 18.591], [8.822, 0.706, 23.841], [0.063, 4.91, 19.886], [1.831, 2.144, 20.212], [5.389, 2.309, 20.138], [5.385, 7.284, 20.168], [9.352, 10.035, 19.404], [3.576, 8.795, 21.834], [1.129, 6.592, 14.896], [8.818, 7.391, 22.321], [10.294, 8.572, 13.492], [5.229, 5.484, 13.461], [2.054, 2.875, 15.645], [1.867, 10.186, 13.621], [8.989, 9.736, 16.887], [5.366, 8.157, 16.998], [2.126, 4.856, 19.743], [4.076, 7.947, 15.315], [5.661, 4.6, 10.826], [7.223, 8.591, 18.398], [7.23, 10.147, 19.885], [3.344, 7.573, 18.008], [6.456, 6.256, 17.496], [3.32, 6.317, 14.155], [8.986, 7.784, 15.854], [0.618, 4.158, 14.086], [4.163, 9.639, 13.985], [6.33, 4.631, 15.606], [9.899, 4.876, 16.161]]}, "structure_after_r2SCAN": {"cell_angstrom": [10.5, 10.5, 29.0], "elements": "O O O O O Si O Si O O O O Si O Si O Si O Si O O O O Si O Si Si Si O Si O O O Si O Si Si O Si Si O O Si O O Si O Si O O O O O O O Si Si O O O O Si O O O O O O Si O O Si O Hf O O O O Hf Hf O O Hf O O Hf O O Hf O Hf O O O O O Hf O Hf O O O O O O O Hf O O O Hf Hf Hf O O Hf O Hf Hf O O O Hf Hf Hf O O O O O O Hf Hf Hf O O Hf O O O O O O Hf Sr O O O Y Y O O O O Y O O Y O Y Y Sr O", "tags": "0001011101010110011000000001011011100000001011011100110001011111101111011222212112112211212122221211222212212112211212122211112221121112111112121111111111111111111", "positions_angstrom": [[1.98, 3.914, 7.916], [7.871, 2.614, 8.034], [5.545, 5.747, 6.538], [4.671, 7.599, 10.026], [4.013, 0.08, 5.958], [1.772, 0.789, 12.198], [3.184, 4.548, 10.33], [8.574, 3.576, 12.093], [9.98, 6.447, 5.156], [8.291, 9.96, 12.073], [4.756, 4.007, 8.306], [6.137, 0.935, 11.752], [0.583, 4.335, 8.646], [6.614, 9.309, 10.237], [3.361, 7.988, 10.911], [0.914, 9.46, 8.895], [7.845, 2.907, 6.419], [7.203, 3.968, 12.899], [2.096, 10.461, 9.484], [8.814, 4.104, 5.898], [8.344, 1.584, 5.583], [6.611, 7.559, 8.215], [1.002, 4.284, 5.502], [5.262, 9.753, 6.574], [1.362, 9.98, 6.382], [8.335, 0.04, 6.106], [10.143, 5.045, 5.997], [9.237, 0.698, 11.583], [5.351, 8.254, 5.95], [3.484, 3.185, 16.101], [1.352, 2.072, 13.136], [2.798, 0.661, 8.209], [9.654, 4.595, 12.65], [6.684, 9.89, 11.751], [0.172, 0.053, 11.924], [9.176, 7.733, 5.795], [5.084, 4.227, 6.736], [10.095, 8.07, 7.091], [2.203, 3.553, 6.328], [0.196, 9.522, 7.447], [6.27, 3.27, 6.168], [4.989, 9.603, 8.161], [4.743, 1.75, 11.71], [9.394, 0.018, 7.361], [8.921, 1.069, 10.032], [4.553, 3.885, 9.867], [2.123, 1.965, 6.023], [1.994, 5.405, 10.954], [5.938, 9.085, 12.875], [4.801, 3.052, 12.679], [6.756, 10.362, 6.445], [8.835, 9.25, 5.177], [2.154, 6.972, 10.561], [3.454, 7.975, 12.522], [10.26, 2.956, 8.818], [2.582, 0.539, 6.61], [6.294, 7.138, 6.668], [3.001, 9.462, 10.371], [7.734, 7.048, 5.987], [2.002, 5.218, 12.555], [8.315, 3.587, 10.482], [5.707, 4.382, 12.397], [3.615, 2.581, 17.677], [8.952, 2.03, 12.446], [1.788, 1.132, 10.554], [10.331, 5.324, 7.599], [4.54, 2.298, 10.208], [0.681, 4.968, 10.118], [8.808, 2.538, 9.34], [3.565, 0.82, 12.302], [3.7, 4.014, 5.92], [5.706, 8.523, 9.173], [9.958, 2.395, 14.998], [1.796, 7.394, 22.192], [5.293, 0.711, 23.72], [0.045, 1.024, 21.894], [5.292, 3.518, 23.658], [4.679, 4.848, 19.189], [8.796, 2.144, 22.187], [5.229, 0.948, 17.039], [10.24, 1.127, 17.327], [1.793, 0.711, 23.715], [3.498, 3.271, 19.557], [4.376, 9.992, 18.122], [5.297, 8.771, 23.666], [5.296, 7.395, 22.197], [8.812, 7.483, 20.136], [10.062, 10.143, 14.992], [3.546, 10.06, 23.292], [1.769, 7.459, 20.138], [0.047, 10.062, 23.29], [7.632, 3.331, 17.299], [3.545, 1.026, 21.9], [8.796, 5.959, 23.717], [5.291, 5.958, 23.72], [7.049, 8.803, 21.715], [1.033, 0.972, 14.943], [0.045, 6.278, 21.898], [10.491, 6.736, 16.361], [6.799, 1.129, 18.262], [1.794, 5.958, 23.713], [3.545, 6.278, 21.897], [1.792, 3.518, 23.653], [7.045, 6.279, 21.905], [0.492, 8.562, 17.405], [3.539, 3.548, 21.703], [0.043, 4.807, 23.282], [2.533, 0.073, 16.12], [0.045, 8.798, 21.712], [10.465, 3.325, 18.6], [0.119, 1.23, 19.28], [3.541, 4.808, 23.284], [5.294, 2.144, 22.191], [8.212, 4.854, 19.554], [4.802, 2.334, 15.573], [7.046, 10.061, 23.296], [1.411, 10.107, 19.23], [1.794, 2.143, 22.184], [7.128, 6.629, 19.16], [1.798, 8.769, 23.661], [8.794, 3.52, 23.656], [0.04, 3.549, 21.699], [9.537, 3.06, 16.758], [3.516, 6.452, 19.514], [0.068, 8.337, 19.458], [5.931, 10.087, 15.867], [7.043, 3.552, 21.705], [7.045, 1.029, 21.906], [8.797, 8.77, 23.669], [8.675, 1.968, 20.061], [3.765, 4.743, 15.816], [7.043, 4.809, 23.289], [7.166, 3.068, 19.297], [2.475, 9.427, 17.689], [10.432, 6.352, 18.482], [8.8, 0.712, 23.717], [0.019, 4.867, 19.753], [1.807, 2.138, 20.096], [5.332, 2.364, 20.061], [5.373, 7.27, 20.044], [9.35, 10.025, 19.262], [3.554, 8.802, 21.71], [1.159, 6.684, 14.801], [8.796, 7.397, 22.197], [10.37, 8.508, 13.298], [5.249, 5.518, 13.411], [1.992, 2.812, 15.616], [1.896, 10.167, 13.515], [8.961, 9.673, 16.691], [5.394, 8.152, 16.92], [2.085, 4.867, 19.665], [4.103, 7.975, 15.253], [5.682, 4.632, 10.793], [7.24, 8.57, 18.278], [7.252, 10.106, 19.772], [3.338, 7.541, 17.89], [6.457, 6.231, 17.389], [3.329, 6.338, 14.103], [8.963, 7.7, 15.753], [0.666, 4.108, 14.003], [4.174, 9.652, 13.914], [6.298, 4.592, 15.518], [10.042, 4.817, 16.039]]}, "run_times": ["melt and quench of 2 cells with the learned potential PET-MAD, 64 runs (163 atoms): 2,223 to 6,086 s each on 4 vCPUs (AMD EPYC, Intel Xeon).", "r²SCAN relaxation, 128 runs (163 atoms): 107 to 1,267 s each on 16 vCPUs (AMD EPYC, Intel Xeon).", "HSE06 single point, 4 runs (163 atoms): 440 to 743 s each on 16 vCPUs (AMD EPYC)."]}